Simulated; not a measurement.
{"formula": "Ca2BiZnO5", "space_group": "Cmc2_1", "property": "effective masses", "method": {"name": "r²SCAN without spin–orbit coupling or phonons, as the bare bands' conductivity masses, averaged over each edge's carriers at 300 K", "program": "The DFT code and BoltzTraP2 26.3.1", "known_error": "We have no test on magnets or on bands as narrow as its holes', whose masses depend strongly on the functional, and whose real carriers often hop as small polarons."}, "notes": ["A carrier's mass is the harmonic mean over directions.", "The distance to the next band is the least at one k-point, among the states within 0.1 eV of the edge.", "Spin–orbit coupling on its heavy atoms can change the masses markedly.", "The moments are held in their order, which a real crystal may have lost at 300 K. Another order, even of nearly the same energy, can halve or double a heavy mass.", "The remaining notes are on the crystal's structure and ground state.", "The gap of an oxide of Zn, Cd, In or tetravalent Sn in r²SCAN is often half the real one.", "r²SCAN can choose the wrong magnetic order, or give one to a crystal that really has none."], "caution": "Some of these results are doubtful; see the notes after them.", "values": {"electron_mass_mₑ": 1.5, "electron_masses_by_direction_mₑ": {"along c": 1.1, "along a": 1.2, "along b": 3.7}, "electron_density_of_states_mass_mₑ": 2.2, "effective_density_of_conduction_states_at_300_K_per_cm3": 8.1e+19, "distance_to_the_next_conduction_band_of_its_spin_eV": 0.0, "hole_mass_mₑ": 7.4, "hole_masses_by_direction_mₑ": {"along c": 4.8, "along a": 7.1, "along b": 18}, "hole_density_of_states_mass_mₑ": 12, "effective_density_of_valence_states_at_300_K_per_cm3": 1.1e+21, "distance_to_the_next_valence_band_of_its_spin_eV": 0.0}, "structure": {"cell": {"a": 3.333, "b": 13.504, "c": 11.01}, "sites": [["Ca", "4a", 0, 0.1179, 0], ["Ca", "4a", 0, 0.1185, 0.4881], ["Bi", "4a", 0, 0.2397, 0.7281], ["Zn", "4a", 0, 0.4921, 0.2563], ["O", "4a", 0, 0.0771, 0.7059], ["O", "4a", 0, 0.2687, 0.3737], ["O", "4a", 0, 0.2795, 0.0887], ["O", "4a", 0, 0.3896, 0.6536], ["O", "4a", 0, 0.4911, 0.9326]], "relaxed_in": "r²SCAN", "starting_structure": "a calculated one from the Alexandria database"}, "ground_state": {"method": "r²SCAN", "program": "dft", "energy_above_hull_meV_per_atom": 106, "magnetic_order": "antiferromagnetic"}, "notes_on_the_results": {"notes": ["Two bands of one spin meet at the conduction bottom, to within 5 meV.", "Two bands of one spin meet at the valence top, to within 5 meV.", "The gap of these bands, 0.26 eV, is well under HSE06's, 0.93, so their edges may be other states than the real ones, or have other shapes.", "The magnetic cell is twice as large as the crystal's primitive cell. That folds the bands, so the next band can be the same one, brought from another wavevector.", "The remaining notes are on the crystal's structure and ground state.", "The ground state's band edges weren't searched for again with spin–orbit coupling, so its gap with that may be too wide.", "By the formula's charges, its Bi has a partly filled s shell, so in the real crystal those ions may split into two valences, and have no moments. In our tests the lowest forms of BaBiO₃, SrBiO₃ and BiO₂ had two Bi sites and no moments."]}, "run_times": {"this_property": ["r²SCAN single point with band energies, 7 runs (36 atoms, 216 k-points, spin-polarised): from 52 s (bands at 2 k-points) to 7.7 min (bands at 320 k-points) on 16 vCPUs (AMD EPYC), summing to 29 min.", "BoltzTraP2, band interpolation and Boltzmann transport (36 atoms, 8 bands, 511 irreducible k-points): 10 s on 4 vCPUs (AMD EPYC).", "Together these used 7.9 vCPU-hours."]}}